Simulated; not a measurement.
{"material": "LiRh2Si2", "space_group": "P4/mbm (127)", "method": "Plane-wave PAW DFT in our DFT code, on a perfect, fully ordered crystal, which may really be disordered, or stable only at another pressure or temperature. The main method, r²SCAN, relaxed it at 0 K within its space group, and searched its primitive cell for a lower electronic or magnetic state. Its Fermi surface is in r²SCAN, PBEsol, LAK (the meta-GGA of Lebeda, Aschebrock and Kümmel), HSE06 and r²SCAN with spin–orbit coupling, all from that structure and any moments, with no further search. Spin–orbit coupling is left out unless it's named. The interpolated bands were cut into sheets at a row of energies, for a thermal mean at 295 K, and Chambers's formula was summed over the electrons' semiclassical orbits on them, without magnetic breakdown. Except in any section on phonons, the scattering isn't calculated. Every state is assumed to have either the same mean free path λ or the same relaxation time, whose size then cancels from the weak-field Hall coefficient.", "definitions": "The Hall tensor R is that of E = (R B) × J, and is negative for electrons. Its mean is a third of its trace. The Hall density is 1/|eR|, from that mean, and counts the carriers only for a single round pocket. ρλ is the resistivity times an equal path, and its mean is that of the mean conductivity. The Hall mobility is the size of the mean R over the mean resistivity, so in an anisotropic metal it mixes directions. It's left out where the anisotropy is extreme, or puts it above the mobility for every choice of axes. The ballistic conductance is per area of the named plane. x lies along a, y in the plane of a and b, and z at right angles to both.", "tests": "Our tests, as shares of a Hall tensor's largest component (or of 0.5e-10 m³/C, if that is more), for assumed scattering: in the main method, finer meshes and sheets moved about 4,000 metals' tensors at 0 K by a median 0.3%, about one in 100 by over 10%, and the worst by 56%. Our own sum over the triangles stands in for the orbits where the usual sheets failed, where ρλ differs over tenfold between directions, or where the tensors at 0 and 295 K lie very far apart. In PBEsol, VASP with BoltzTraP2 repeated 131 cells of up to 8 atoms within a median 2.5% for equal paths and 5% for equal times, though a tenth were over about 20% off, and the worst 73%. The finer settings moved the mean transverse magnetoresistance at 100 T nm by a median 0.3% of itself and up to 20%, where it's over 0.001%. HSE06's k-mesh is twice as coarse as the others', and neither it nor the phonons' meshes were tested.", "lab_check": "Our Hall coefficients missed their lab check, which was fixed beforehand for equal paths. In 15 nonmagnetic compounds at room temperature, two of them silicides and none an aluminide, the main method's differed from the measured ones by a median 59%, with one sign wrong, and 5 of 14 elements' signs were wrong too. For equal times the compounds' differed by 57%, with no sign wrong. With the phonons' own scattering they differed by 39%, with no sign wrong, in the 14 that gave a value. Most of the measurements are of films or were read off figures, and three doubtful ones were left out. Other studies of three of our worst misses, which we looked for only afterwards, differ from those used by up to tenfold and lie nearer to ours, so these figures may overstate our errors up to twofold.", "doubts": ["Some of these results are doubtful; see the notes after them."], "with_the_phonons'_scattering": "Its phonons weren't calculated, so its stability is unchecked too.", "Hall_coefficient_at_295_K_for_assumed_scattering_1e-10_m3_C": {"r²SCAN": {"equal_mean_free_paths": {"field along a": 1.82, "field along c": -3.08, "mean": 0.185}, "equal_relaxation_times": {"field along a": 0.632, "field along c": -6.34, "mean": -1.69}}, "PBEsol": {"equal_mean_free_paths": {"field along a": 1.96, "field along c": -2.81, "mean": 0.369}, "equal_relaxation_times": {"field along a": 0.757, "field along c": -5.84, "mean": -1.44}}, "LAK": {"equal_mean_free_paths": {"field along a": 1.89, "field along c": -3.21, "mean": 0.19}, "equal_relaxation_times": {"field along a": 0.695, "field along c": -6.72, "mean": -1.78}}, "HSE06": {"equal_mean_free_paths": {"field along a": 1.68, "field along c": -2.98, "mean": 0.128}, "equal_relaxation_times": {"field along a": 0.571, "field along c": -6.69, "mean": -1.85}}, "r²SCAN with spin–orbit coupling": {"equal_mean_free_paths": {"field along a": 1.73, "field along c": -3.29, "mean": 0.055}, "equal_relaxation_times": {"field along a": 0.612, "field along c": -6.66, "mean": -1.81}}}, "its_mean_for_equal_paths": {"sign": "All 5 methods with a value have it positive, though they share that assumption.", "range_across_methods_1e-10_m3_C": 0.314, "as_percent_of_their_mean_size": 170.0, "equal_times_give_the_opposite_sign_in": ["r²SCAN", "PBEsol", "LAK", "HSE06", "r²SCAN with spin–orbit coupling"]}, "by_band_in_r²SCAN_for_equal_paths": {"about": "The bands near the Fermi level, upwards in energy, but for those with next to no part. Two that a screw axis sticks together on a face of the zone count as one.", "bands": [{"percent_of_the_conductivity": 20.8, "part_of_the_mean_Hall_coefficient_1e-10_m3_C": 2.79}, {"percent_of_the_conductivity": 60.2, "part_of_the_mean_Hall_coefficient_1e-10_m3_C": -0.926}, {"percent_of_the_conductivity": 19.0, "part_of_the_mean_Hall_coefficient_1e-10_m3_C": -1.68}]}, "magnetoresistance": {"about": "The rise of the resistivity in a field, in % and to no finer than 0.001, for equal paths. It depends only on the field times the path. A mean is over fields and currents along x, y and z. These values have no lab check.", "transverse_mean": {"r²SCAN": {"100 T nm": 1.9, "1000 T nm": 40.0}, "PBEsol": {"100 T nm": 1.9, "1000 T nm": 41.0}, "LAK": {"100 T nm": 1.9, "1000 T nm": 40.0}, "HSE06": {"100 T nm": 1.8, "1000 T nm": 38.0}, "r²SCAN with spin–orbit coupling": {"100 T nm": 2.2, "1000 T nm": 48.0}}, "longitudinal_mean": {"r²SCAN": {"100 T nm": 0.95, "1000 T nm": 19.0}, "PBEsol": {"100 T nm": 0.99, "1000 T nm": 20.0}, "LAK": {"100 T nm": 0.94, "1000 T nm": 19.0}, "HSE06": {"100 T nm": 0.85, "1000 T nm": 17.0}, "r²SCAN with spin–orbit coupling": {"100 T nm": 0.85, "1000 T nm": 17.0}}, "in_r²SCAN_at_100_T_nm": {"field along x": {"current along x": 1.3, "current along y": 2.6, "current along z": 0.32}, "field along y": {"current along x": 2.6, "current along y": 1.3, "current along z": 0.32}, "field along z": {"current along x": 2.7, "current along y": 2.7, "current along z": 0.27}}}, "Fermi_surface": {"r²SCAN": {"rho_lambda_1e-16_ohm_m2": {"along a": 19.7, "along c": 17.3, "mean": 18.8}, "mean_speed_1e5_m_s": 7.08, "ballistic_conductance_1e15_S_m2": {"(001)": 0.435, "(100)": 0.389, "(110)": 0.386, "(101)": 0.423, "(111)": 0.411}}, "PBEsol": {"rho_lambda_1e-16_ohm_m2": {"along a": 19.0, "along c": 17.4, "mean": 18.4}, "mean_speed_1e5_m_s": 6.63, "ballistic_conductance_1e15_S_m2": {"(001)": 0.439, "(100)": 0.403, "(110)": 0.395, "(101)": 0.427, "(111)": 0.415}}, "LAK": {"rho_lambda_1e-16_ohm_m2": {"along a": 19.9, "along c": 17.4, "mean": 19.0}, "mean_speed_1e5_m_s": 7.13, "ballistic_conductance_1e15_S_m2": {"(001)": 0.433, "(100)": 0.386, "(110)": 0.383, "(101)": 0.42, "(111)": 0.409}}, "HSE06": {"rho_lambda_1e-16_ohm_m2": {"along a": 20.3, "along c": 17.2, "mean": 19.2}, "mean_speed_1e5_m_s": 8.26, "ballistic_conductance_1e15_S_m2": {"(001)": 0.432, "(100)": 0.377, "(110)": 0.379, "(101)": 0.42, "(111)": 0.409}}, "r²SCAN with spin–orbit coupling": {"rho_lambda_1e-16_ohm_m2": {"along a": 20.5, "along c": 17.2, "mean": 19.3}, "mean_speed_1e5_m_s": 7.02, "ballistic_conductance_1e15_S_m2": {"(001)": 0.433, "(100)": 0.376, "(110)": 0.375, "(101)": 0.42, "(111)": 0.407}}}, "at_0_K": {"Hall_coefficient_1e-10_m3_C": {"r²SCAN": {"equal_mean_free_paths": {"field along a": 1.91, "field along c": -2.55, "mean": 0.424}, "equal_relaxation_times": {"field along a": 0.615, "field along c": -6.38, "mean": -1.72}}}, "largest_change_of_a_component_with_finer_meshes_and_sheets_in_r²SCAN": {"equal_mean_free_paths": {"1e-10_m3_C": 0.014, "percent_of_the_largest_component": 0.6}, "equal_relaxation_times": {"1e-10_m3_C": 0.021, "percent_of_the_largest_component": 0.3}}}, "copper_calculated_likewise": {"Hall_coefficient_at_295_K_1e-10_m3_C": {"with_the_phonons'_scattering": {"r²SCAN": -0.399, "PBEsol": -0.389, "RPBE": -0.477}, "equal_mean_free_paths": {"r²SCAN": -0.357, "PBEsol": -0.358, "LAK": -0.35, "HSE06": -0.375}, "equal_relaxation_times": {"r²SCAN": -0.452, "PBEsol": -0.453, "LAK": -0.444, "HSE06": -0.472}}, "transverse_magnetoresistance_at_100_T_nm_percent": {"r²SCAN": 0.027, "PBEsol": 0.027, "LAK": 0.027, "HSE06": 0.028}}, "structure_in_r²SCAN": {"conventional_cell": {"lengths_A": [6.989, 6.989, 2.738], "angles_deg": [90.0, 90.0, 90.0]}, "primitive_vectors_A": [[6.989, 0.0, 0.0], [0.0, 6.989, 0.0], [0.0, 0.0, 2.738]], "fractional_sites": [["Li", 0.0, 0.0, 0.0], ["Li", 0.5, 0.5, 0.0], ["Rh", 0.1497, 0.6497, 0.5], ["Rh", 0.8503, 0.3503, 0.5], ["Rh", 0.3503, 0.1497, 0.5], ["Rh", 0.6497, 0.8503, 0.5], ["Si", 0.3548, 0.8548, 0.0], ["Si", 0.6452, 0.1452, 0.0], ["Si", 0.1452, 0.3548, 0.0], ["Si", 0.8548, 0.6452, 0.0]]}, "notes_on_the_results": {"doubts": ["In HSE06 the program warned of a possible lower state, with a gap or unpaired spins, though true metals can get that warning too. None was searched for.", "The mean Hall coefficient's sign depends on the scattering: r²SCAN's for equal paths is the opposite of that for equal times, and so may be wrong.", "In r²SCAN its bands' parts of the mean Hall coefficient for equal paths nearly cancel, so unequal scattering could change even its sign."]}, "run_times": ["r²SCAN relaxation of the crystal, with a search for lower electronic states, in our DFT code (10 atoms): 103 s on 32 vCPUs (AMD EPYC 9755).", "r²SCAN Fermi sheets at 295 K, with their orbits in a magnetic field, in our DFT code (10 atoms): 217 s on 16 vCPUs (Intel Xeon).", "r²SCAN Fermi sheets at 0 K, with their orbits in a magnetic field, in our DFT code, 2 runs (10 atoms): 21 to 58 s each on 16 vCPUs (AMD EPYC, Intel Xeon).", "PBEsol Fermi sheets at 295 K, with their orbits in a magnetic field, in our DFT code (10 atoms): 75 s on 16 vCPUs (Intel Xeon).", "LAK Fermi sheets at 295 K, with their orbits in a magnetic field, in our DFT code (10 atoms): 60 s on 16 vCPUs (AMD EPYC).", "HSE06 Fermi sheets at 295 K, with their orbits in a magnetic field, in our DFT code (10 atoms): 150 s on 16 vCPUs (Intel Xeon).", "r²SCAN with spin–orbit coupling Fermi sheets at 295 K, with their orbits in a magnetic field, in our DFT code (10 atoms): 131 s on 16 vCPUs (AMD EPYC)."]}